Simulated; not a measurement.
{"formula": "MoSe2", "space_group": "R3m", "property": "point defect", "of": {"defect": "O on Se's site", "site": ["Se", "3a", 0, 0, 0.2489]}, "method": {"name": "r²SCAN+rVV10 supercell at one k-point, searched from several starting structures in PBEsol, corrected for its size, and set against HSE06's band edges", "program": "VASP 6.6.1, with our DFT code for the band edges and the permittivity, and pydefect 0.10.1 for the correction", "known_error": "This sort of defect wasn't checked systematically, but donors' levels deeper than 0.1 eV were 0.4 eV from measured ones on average, and anion vacancies' 0.6 eV; formation energies were 0.5 eV off for Schottky and Frenkel pairs, nearly all in halides, and a like calculation of neutral oxygen vacancies was 0.8 eV off."}, "notes": ["Charges from +2 to −2 were calculated, in a supercell of 48 atoms whose images lie 10.1 Å apart. There, at one mean-value k-point, away from Γ, VASP relaxed 13 defect structures with PBEsol, and then, with r²SCAN+rVV10, the best at each charge that the defect held. A relaxation stops, often at its first step in the second functional, once it is predicted to gain under 4 meV more in the first or 8 meV in the second, and that gain is counted. One that runs out of steps may have up to 50 meV left. The size correction (after Kumagai and Oba) uses a static permittivity of 6.9 to 16.4 by axis. Of two sites it is on the one that is lowest at a charge of 0, by 0.01 eV in PBEsol. Its other charges were started only there, and on another site its levels may differ.", "O₂ is taken as no richer than at 1000 K and 1 bar, and all else is at 0 K.", "An electron that might trap itself beside it wasn't sought. Only the nearest neighbours are listed, so longer bonds may be left out."], "caution": "The crystal's structure or ground state is in some doubt; see the notes after the results.", "structure": {"cell": {"a": 3.308, "c": 19.602}, "sites": [["Mo", "3a", 0, 0, 0], ["Se", "3a", 0, 0, 0.2489], ["Se", "3a", 0, 0, 0.4178]], "relaxed_in": "r²SCAN+rVV10", "starting_structure": "a calculated one from the Open Quantum Materials Database"}, "values": {"host_band_gap_eV": 1.41, "stable_charges": [0], "transition_levels": [], "formation_energy_with_fermi_level_at_valence_band_top_eV": {"0": 0.61}, "formation_energy_with_fermi_level_in_mid_gap_eV": 0.61, "growth_for_these_energies": {"favours_the_defect": "most", "chemical_potentials_from_elements_at_0_K_eV": {"O": -3.23, "Se": -1.13}, "in_equilibrium_with": ["solid MoO₂ from the Materials Project"]}}, "ground_state": {"method": "r²SCAN+rVV10", "program": "our DFT code", "energy_above_hull_meV_per_atom": 0, "magnetic_order": "none"}, "notes_on_the_results": {"notes": ["Aligned by the mean electrostatic potential, HSE06's valence-band top lies 0.22 eV below r²SCAN+rVV10's, and its conduction-band bottom 0.20 eV above r²SCAN+rVV10's, whose gap is 0.99 eV with the supercell's settings. Unless it is said below, a deep level stays put while those edges move, so its depth changes by that edge's shift.", "The defect is neutral at every Fermi level, with no level in the gap.", "At a charge of 0, it has 3 Mo at 2.06 Å, where Se had 3 Mo at 2.53 Å, and lies 0.7 Å off the site.", "The remaining notes are on the crystal's structure and ground state.", "At its size, the gap in r²SCAN+rVV10 is typically 20 to 40% too narrow, by our tests, and can be under half the real one."]}, "run_times": {"this_property": ["Our DFT code, r²SCAN single point, 2 runs (3 atoms): 2 s (196 k-points) and 3 s (722 k-points) on 4 vCPUs (AMD EPYC).", "Our DFT code, r²SCAN single point with band energies, 4 runs (3 atoms): from 3 s (196 k-points, bands at 19 k-points) to 4 s (432 k-points, bands at 4 k-points) on 4 vCPUs (AMD EPYC), summing to 14 s.", "Our DFT code, HSE06 single point with band energies (3 atoms, 256 k-points, bands at 4 k-points): 20 s on 16 vCPUs (AMD EPYC).", "Our DFT code, r²SCAN DFPT Γ-point phonons, permittivity and Born charges with their ground state (3 atoms, 256 k-points, 256-point k-mesh for the density and further k-points of its own for the field's response): 13 s on 4 vCPUs (AMD EPYC).", "pydefect, finite-size charge corrections, 11 runs: 2 to 3 s each on 4 vCPUs (AMD EPYC), summing to 29 s.", "Its runs, timed or not, include those on the perfect crystal, and any on an element, but not those behind its hull of competing phases."]}}